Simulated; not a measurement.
{"formula": "LiIrTeO6", "space_group": "P-31c", "property": "band gap", "method": {"name": "HSE06, without phonons or spin–orbit coupling", "program": "dft", "known_error": "In our one test on a magnet of a 4d or 5d metal HSE06's gap was about 2 eV wider than the measured one, and in 44 magnetic insulators of 3d metals it missed by 0.7 eV on average."}, "notes": ["HSE06's band edges were sought on its k-mesh, at points where the ground state's bands lie at or near their edges, and where its own levels pointed to a narrower gap. So a place that symmetry doesn't fix is usually taken from those bands, and is only rough.", "HSE06 with spin–orbit coupling isn't set up here for magnets.", "Spin–orbit coupling, which is left out, may change this gap.", "An atomic sphere holds only a third to three quarters of a 4d or 5d ion's spin.", "Coordinates of k are in the reciprocal axes of the conventional cell.", "The remaining notes are on the crystal's structure and ground state.", "Without a U, r²SCAN can turn an insulating oxide or halide with moments into a metal.", "The magnetic orders were compared without spin–orbit coupling, which is strong on Ir, and can change which is lowest.", "r²SCAN can give a metal moments that are too large, or that the real one lacks, and can choose the wrong order."], "caution": "Some of these results are doubtful; see the notes after them.", "structure": {"cell": {"a": 5.154, "c": 9.165}, "sites": [["Li", "2b", 0, 0, 0], ["Ir", "2c", "1/3", "2/3", 0.25], ["Te", "2d", "2/3", "1/3", 0.25], ["O", "12i", -0.0006, 0.3581, 0.1363]], "relaxed_in": "r²SCAN", "starting_structure": "a calculated one from the Alexandria database"}, "values": {"band_gap_eV": 0.78, "gap_type": "indirect", "valence_top_at": "near k = (0.67, −0.33, 0.33)", "conduction_bottom_at": "M", "least_direct_gap_eV": 0.96, "least_direct_gap_at": "near k = (0.62, −0.24, 0.38)", "band_gap_with_spin_orbit_eV": null, "sizes_of_the_largest_moments_within_atomic_spheres_μB": {"Ir": 0.89, "O": 0.11}}, "ground_state": {"method": "r²SCAN", "program": "dft", "energy_above_hull_meV_per_atom": 55, "band_gap_eV": 0.0, "band_gap_with_spin_orbit_eV": 0.0, "magnetic_order": "antiferromagnetic"}, "notes_on_the_results": {"notes": ["HSE06 can hold up moments and open a false gap in a compound of a 4d or 5d metal that is really a metal, as many ruthenates and molybdates are.", "The structure was relaxed as a metal's, since r²SCAN leaves it no gap.", "The remaining notes are on the crystal's structure and ground state.", "The Ir ions lie on a symmetry axis and, by a rough count from the net moment, may have their d level partly filled, and no run started from a Jahn–Teller distortion that alternates from ion to ion. So r²SCAN could have missed a gap that needs such a distortion, or an order of the orbitals or charges.", "By the formula's charges, its Ir has four 5d electrons, and in an octahedron spin–orbit coupling usually leaves such an ion with no moment (J = 0). So the real crystal may well have no moments on Ir, and no order of them. In our tests K₂OsBr₆ and Ba₂YIrO₆ kept their moments even with the coupling, though both are really non-magnetic (Warzanowski et al., doi:10.1103/PhysRevB.108.125120, 2023; and Hammerath et al., arXiv:1707.06027, 2017)."]}, "run_times": {"this_property": ["HSE06 single point with band energies, 6 runs (18 atoms, 75 k-points, spin-polarised): from 77 s to 4.5 min (both of those: bands at 19 k-points) on 16 vCPUs, summing to 16 min.", "PBEsol+U single point, 3 runs (18 atoms, 18 k-points, spin-polarised): 14 to 26 s each on 4 vCPUs (Intel Xeon), summing to 66 s.", "PBEsol+U search for the lowest filling of the orbitals (18 atoms, 18 k-points, spin-polarised, light settings): 2.0 min on 4 vCPUs (Intel Xeon).", "PBEsol+U single point, 3 runs (18 atoms, 18 k-points, spin-polarised): 15 to 27 s each on 4 vCPUs (Intel Xeon), summing to 66 s.", "Together these used 4.4 vCPU-hours."]}}